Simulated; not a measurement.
{"formula": "C14H6K2O18Tb2", "space_group": "P-1", "property": "Bader charges", "method": {"name": "r²SCAN+rVV10, with Bader's analysis of the density", "program": "our DFT code", "known_error": "In our tests on ten compounds of lanthanides with 4f in the core, our DFT code's charge on the lanthanide was 0.03 to 0.08 e higher than VASP's, and no other element's differed by more."}, "notes": ["Sites are numbered by element in the order of the structure's list, and are given only where an element's atoms differ by 0.05 e or more.", "A Bader charge is not an oxidation state: in a salt it's usually smaller, and in an alloy it also counts how the atoms share the space.", "Our own script averages the atoms' charges, and gives any maximum of the density on a bond between two like atoms of a non-metal or metalloid to those atoms.", "The remaining notes are on the crystal's structure and ground state.", "Tb is calculated as trivalent, with its 4f electrons held in the core, so their moment and levels are left out. Its PAW file is pslibrary's, regenerated with an added f projector that was set by agreement with VASP.", "Tb's filled 4f level can really lie above the anions' bands, and narrow the gap greatly.", "The gap in r²SCAN+rVV10 is usually too narrow, unless a real 4f level lies inside it."], "structure": {"cell": {"a": 6.619, "b": 7.488, "c": 10.797, "alpha": 100.44, "beta": 103.08, "gamma": 106.99}, "sites": [["K", "2i", 0.1317, 0.3765, 0.3966], ["Tb", "2i", 0.1313, 0.8463, 0.2467], ["H", "2i", 0.1344, 0.1754, 0.1102], ["H", "2i", 0.363, 0.2307, 0.2249], ["H", "2i", 0.4399, 0.7848, 0.9357], ["C", "2i", 0.0315, 0.4375, 0.045], ["C", "2i", 0.2964, 0.4799, 0.7259], ["C", "2i", 0.3682, 0.1316, 0.8067], ["C", "2i", 0.4004, 0.4858, 0.8671], ["C", "2i", 0.4346, 0.3246, 0.9042], ["C", "2i", 0.466, 0.6594, 0.964], ["C", "2i", 0.484, 0.0995, 0.5085], ["O", "2i", 0.0078, 0.2667, 0.9883], ["O", "2i", 0.1009, 0.5146, 0.1662], ["O", "2i", 0.1116, 0.3472, 0.6625], ["O", "2i", 0.1649, 0.0363, 0.7561], ["O", "2i", 0.2089, 0.1383, 0.1853], ["O", "2i", 0.3065, 0.1017, 0.4378], ["O", "2i", 0.3635, 0.759, 0.4089], ["O", "2i", 0.392, 0.6088, 0.6789], ["O", "2i", 0.4797, 0.9259, 0.2138]], "relaxed_in": "r²SCAN+rVV10", "starting_structure": "a measured one from the Crystallography Open Database"}, "values": {"mean_charges_e": {"K": 0.9, "Tb": 2.32, "H": 0.46, "C": 0.99, "O": -1.28}, "charges_of_unlike_sites_e": {"H1": 0.64, "H2": 0.65, "H3": 0.09, "C1": 1.74, "C2": 1.75, "C3": 1.78, "C4": -0.04, "C5": -0.04, "C6": -0.03, "C7": 1.76}, "mean_basin_volumes_Å3": {"K": 20.7, "Tb": 13.2, "H": 3.3, "C": 6.6, "O": 16.1}}, "ground_state": {"method": "r²SCAN+rVV10", "program": "our DFT code", "energy_above_hull_meV_per_atom": 98, "magnetic_order_without_4f_moments": "none"}, "notes_on_the_results": {"notes": ["The basins leave out 2% of the cell, where the density is under 0.001 electrons per bohr³."]}, "run_times": {"this_property": ["Our DFT code, r²SCAN+rVV10 single point with Bader charges (42 atoms, 96 k-points): 64 s on 16 vCPUs (AMD EPYC)."]}}